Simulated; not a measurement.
{"formula": "Y2Cr3O12", "space_group": "P-1", "property": "spin–orbit splittings at the band edges", "method": {"name": "r²SCAN with spin–orbit coupling", "program": "dft", "known_error": "In our tests on 11 semiconductors with no atom heavier than tellurium, r²SCAN's split-off energies were typically 5% under the measured ones (in Carrier and Wei, arXiv:cond-mat/0403409), while its gaps are usually too narrow, and its spin splittings have had only one test against measurement (Sakano et al., arXiv:1205.3005)."}, "notes": ["The bands, and so the gap, were made self-consistent with spin–orbit coupling, with no atom moved.", "The crystal has an inversion, which with time reversal keeps every level twofold, so no band's spins are split.", "Coordinates of k are in the reciprocal axes of the conventional cell.", "The remaining notes are on the crystal's structure and ground state.", "The gap in r²SCAN is typically 20 to 30% too narrow, by our tests."], "caution": "The crystal's structure or ground state is in some doubt; see the notes after the results.", "values": {"r²SCAN_gap_without_the_coupling_eV": 2.21, "r²SCAN_gap_with_the_coupling_eV": 2.21, "valence_top_at": "near k = (0.29, 0.37, 0.5)", "conduction_bottom_at": "Γ", "valence_spin_splitting_meV": 0, "valence_spin_splitting_coefficient_α_eV_Å": 0, "conduction_spin_splitting_meV": 0, "conduction_spin_splitting_coefficient_α_eV_Å": 0}, "structure": {"cell": {"a": 5.032, "b": 6.747, "c": 14.05, "alpha": 84.35, "beta": 80.03, "gamma": 68.64}, "sites": [["Y", "2i", 0.1208, 0.2053, 0.0471], ["Y", "2i", 0.1371, 0.8696, 0.374], ["Cr", "2i", 0.3483, 0.9823, 0.7977], ["Cr", "2i", 0.3714, 0.6201, 0.1211], ["Cr", "2i", 0.4071, 0.2751, 0.4523], ["O", "2i", 0.1382, 0.0248, 0.9083], ["O", "2i", 0.1694, 0.5426, 0.0592], ["O", "2i", 0.2096, 0.2819, 0.5577], ["O", "2i", 0.1963, 0.6888, 0.2267], ["O", "2i", 0.1746, 0.9003, 0.7317], ["O", "2i", 0.3052, 0.1474, 0.3822], ["O", "2i", 0.2461, 0.86, 0.5315], ["O", "2i", 0.3256, 0.5694, 0.8695], ["O", "2i", 0.3362, 0.1862, 0.1803], ["O", "2i", 0.3728, 0.5131, 0.4072], ["O", "2i", 0.4033, 0.1876, 0.7427], ["O", "2i", 0.4477, 0.8235, 0.0574]], "relaxed_in": "r²SCAN", "starting_structure": "a calculated one from the Materials Project"}, "ground_state": {"method": "r²SCAN", "program": "dft", "energy_above_hull_meV_per_atom": 31, "magnetic_order": "none"}, "notes_on_the_results": {"notes": ["Without the coupling, neither edge is a threefold level that lies clear of the other bands, so no split-off energy is given.", "The remaining notes are on the crystal's structure and ground state.", "The crystal lies 31 meV per atom above another structure of this formula, one built by analogy with a form of Y₂Mo₃O₁₂, in space group Pba2."]}, "run_times": {"this_property": ["r²SCAN+SOC single point with band energies (34 atoms, 24 k-points, with a search for the band edges over many further k-points): 41 s on 16 vCPUs (Intel Xeon)."]}}